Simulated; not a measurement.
{"formula": "C10H20N4O4S", "space_group": "P-1", "property": "effective masses", "method": {"name": "r²SCAN+rVV10 without spin–orbit coupling or phonons, as the bare bands' conductivity masses, averaged over each edge's carriers at 300 K", "program": "The DFT code and BoltzTraP2 26.3.1"}, "notes": ["A carrier's mass is the harmonic mean over directions.", "The distance to the next band is the least at one k-point, among the states within 0.1 eV of the edge.", "A density-of-states mass gives the effective density of states at 300 K, and can lie under the conductivity mass where a band isn't parabolic.", "Values are capped at 50 mₑ. A heavier mass is only rough, and the interpolation's noise can make it far too light.", "Coordinates of k are in the reciprocal axes of the conventional cell.", "The remaining notes are on the crystal's structure and ground state.", "The gap in r²SCAN+rVV10 is typically 20 to 30% too narrow, by our tests."], "caution": "Some of these results are doubtful; see the notes after them.", "structure": {"cell": {"a": 3.865, "b": 11.713, "c": 15.387, "alpha": 70.17, "beta": 88.13, "gamma": 91.72}, "sites": [["C", "2i", 0.0109, 0.3079, 0.5562], ["C", "2i", 0.1812, 0.3167, 0.4642], ["C", "2i", 0.217, 0.9475, 0.8947], ["C", "2i", 0.276, 0.197, 0.4537], ["C", "2i", 0.2789, 0.9739, 0.7923], ["C", "2i", 0.3244, 0.3934, 0.917], ["C", "2i", 0.3936, 0.2168, 0.3541], ["C", "2i", 0.4181, 0.6815, 0.2031], ["C", "2i", 0.4131, 0.8674, 0.7683], ["C", "2i", 0.5053, 0.1038, 0.3347], ["H", "1a", 0, 0, 0], ["H", "1g", 0, 0.5, 0.5], ["H", "2i", 0.008, 0.3653, 0.41], ["H", "2i", 0.0519, 0.1327, 0.4744], ["H", "2i", 0.0394, 0.0053, 0.7577], ["H", "2i", 0.1583, 0.7703, 0.2769], ["H", "2i", 0.1436, 0.8369, 0.1562], ["H", "2i", 0.1835, 0.257, 0.3086], ["H", "2i", 0.2043, 0.4128, 0.0407], ["H", "2i", 0.2243, 0.7903, 0.7933], ["H", "2i", 0.3019, 0.0312, 0.3589], ["H", "2i", 0.2673, 0.9325, 0.626], ["H", "2i", 0.411, 0.378, 0.4535], ["H", "2i", 0.3525, 0.1639, 0.1941], ["H", "2i", 0.357, 0.4754, 0.734], ["H", "2i", 0.4471, 0.2858, 0.0461], ["H", "2i", 0.3864, 0.5846, 0.3388], ["H", "2i", 0.478, 0.1561, 0.5013], ["H", "2i", 0.3922, 0.7145, 0.6672], ["H", "2i", 0.4353, 0.7649, 0.0645], ["H", "2i", 0.4597, 0.0531, 0.7663], ["O", "2i", 0.039, 0.7901, 0.3807], ["O", "2i", 0.0639, 0.0302, 0.9179], ["O", "2i", 0.0825, 0.59, 0.4354], ["O", "2i", 0.31, 0.852, 0.9522], ["N", "2i", 0.2281, 0.769, 0.2118], ["N", "2i", 0.3292, 0.3625, 0.0082], ["N", "2i", 0.5048, 0.5918, 0.2768], ["N", "2i", 0.4773, 0.3095, 0.8847], ["S", "2i", 0.1439, 0.5212, 0.8508]], "relaxed_in": "r²SCAN+rVV10", "starting_structure": "a measured one from the Crystallography Open Database"}, "values": {"electron_mass_mₑ": 17, "electron_masses_by_direction_mₑ": {"along a": 6.2, "at 5° from b": "over 50", "at 5° from the normal to the ab plane": "over 50"}, "electron_density_of_states_mass_mₑ": 10, "effective_density_of_conduction_states_at_300_K_per_cm3": 7.9e+20, "conduction_bottom_at": "zone-boundary point k = (0, 0.5, 0.5)", "distance_to_the_next_conduction_band_eV": 0.03, "hole_mass_mₑ": 8.3, "hole_masses_by_direction_mₑ": {"along a": 2.8, "at 2° from b": "over 50", "normal to the ab plane": "over 50"}, "hole_density_of_states_mass_mₑ": 6.8, "effective_density_of_valence_states_at_300_K_per_cm3": 4.5e+20, "valence_top_at": "zone-boundary point k = (0, 0.5, 0)", "distance_to_the_next_valence_band_eV": 0.06}, "ground_state": {"method": "r²SCAN+rVV10", "program": "dft", "energy_above_hull_meV_per_atom": 96, "magnetic_order": "none"}, "notes_on_the_results": {"notes": ["Electrons, whose edge lies at the zone-boundary point k = (0, 0.5, 0.5): 6.20 mₑ along a, 62 at 5° from b and 340 at 5° from the normal to the ab plane, with a harmonic mean of 16.6. Their density-of-states mass, with all bands and valleys, is 9.99 mₑ. At the edge's own wavevector, the next band lies 0.09 eV higher. Among the states within 0.1 eV of the edge, that vertical distance falls to about 0.03 eV.", "The valence band comes within 0.02 eV of its top at the zone-boundary point k = (0, 0.5, 0.5) too.", "Holes, whose edge lies at the zone-boundary point k = (0, 0.5, 0): 2.82 mₑ along a, 200 at 2° from b and 4000 normal to the ab plane, with a harmonic mean of 8.34. Their band comes within 0.02 eV of that edge at the zone-boundary point k = (0, 0.5, 0.5), where the gap counts as direct. Their density-of-states mass, with all bands and valleys, is 6.84 mₑ. At the edge's own wavevector, the next band lies 0.07 eV lower. Among the states within 0.1 eV of the edge, that vertical distance falls to about 0.06 eV.", "The remaining notes are on the crystal's structure and ground state.", "Its volume ends 6% smaller than in the measured structure from which it began. The calculation leaves out thermal and zero-point expansion."], "on_the_method": {"known_error": "We have no test on bands as narrow as its electrons' and holes', whose masses depend strongly on the functional, and whose real carriers often hop as small polarons."}}, "run_times": {"this_property": ["r²SCAN+rVV10 single point with band energies, 5 runs (78 atoms, 20 k-points): from 12 s (bands at 1 k-point) to 96 s (bands at 320 k-points) on 16 vCPUs (AMD EPYC), summing to 4.0 min.", "BoltzTraP2, band interpolation and Boltzmann transport (78 atoms, 6 bands, 106 irreducible k-points): 3 s on 4 vCPUs (Intel Xeon).", "Together these used 64 vCPU-minutes."]}}